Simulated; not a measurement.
{"formula": "La2Si3O9", "space_group": "C2/m", "property": "infrared spectrum", "method": {"name": "r²SCAN, from the harmonic vibrations at Γ and the Born charges", "program": "dft", "known_error": "In our tests of r²SCAN on 200 measured infrared and Raman lines of 41 crystals, half of the frequencies were within 1.6% and nine in ten within 7%, soft ones worst, but no intensity was compared with a measurement."}, "notes": ["By symmetry, the optical modes are 24Ag + 18Bg, seen in Raman spectra alone; and 15Au + 24Bu, seen in infrared spectra alone.", "Only a few kinds of bond are examined in naming a mode's motion, so it may also stretch others.", "The lines are at their harmonic, transverse frequencies. Stability away from Γ wasn't calculated. Intensities are areas, averaged over directions and for a mole of the formula as it's written. A relative one has the largest as 100, and is null where symmetry forbids the line. Brackets give the direction of the field that is absorbed. Only the main shares of the kinetic energy are given.", "The remaining notes are on the crystal's structure and ground state.", "The gap in r²SCAN is typically 20 to 30% too narrow, by our tests."], "caution": "Some of these results are doubtful; see the notes after them.", "structure": {"cell": {"a": 16.622, "b": 5.489, "c": 7.393, "beta": 111.34}, "sites": [["La", "4i", 0.1135, 0, 0.7141], ["La", "4i", 0.2102, 0, 0.3297], ["Si", "4g", 0, 0.2367, 0], ["Si", "4i", 0.3314, 0, 0.9566], ["Si", "4i", 0.4316, 0, 0.5732], ["O", "4h", 0, 0.2976, 0.5], ["O", "4i", 0.0222, 0, 0.1703], ["O", "4i", 0.2635, 0, 0.7374], ["O", "4i", 0.2877, 0, 0.1154], ["O", "4i", 0.4762, 0, 0.8238], ["O", "8j", 0.1083, 0.254, 0.0135], ["O", "8j", 0.1436, 0.2792, 0.4876]], "relaxed_in": "r²SCAN", "starting_structure": "a calculated one from the Alexandria database"}, "values": {"infrared_active_lines": 39, "strongest_line_cm-1": 753, "its_intensity_km_per_mol": 1040, "total_intensity_km_per_mol": 12782, "highest_polar_longitudinal_frequency_cm-1": 1094, "lines": [{"frequency_cm-1": 34, "symmetry": "Bu (⊥ b)", "relative_intensity": 11, "raman_active": false, "kinetic_energy": "O 54%, La 39%"}, {"frequency_cm-1": 85, "symmetry": "Bg", "relative_intensity": null, "raman_active": true, "kinetic_energy": "La 80%, O 18%"}, {"frequency_cm-1": 89, "symmetry": "Au (∥ b)", "relative_intensity": 2, "raman_active": false, "kinetic_energy": "La 77%, O 21%"}, {"frequency_cm-1": 103, "symmetry": "Ag", "relative_intensity": null, "raman_active": true, "kinetic_energy": "La 77%, O 22%"}, {"frequency_cm-1": 111, "symmetry": "Ag", "relative_intensity": null, "raman_active": true, "kinetic_energy": "La 77%, O 20%"}, {"frequency_cm-1": 114, "symmetry": "Au (∥ b)", "relative_intensity": 37, "raman_active": false, "kinetic_energy": "O 49%, La 39%"}, {"frequency_cm-1": 121, "symmetry": "Bu (⊥ b)", "relative_intensity": 14, "raman_active": false, "kinetic_energy": "La 71%, O 23%"}, {"frequency_cm-1": 124, "symmetry": "Bg", "relative_intensity": null, "raman_active": true, "kinetic_energy": "La 68%, O 26%"}, {"frequency_cm-1": 135, "symmetry": "Ag", "relative_intensity": null, "raman_active": true, "kinetic_energy": "La 75%, O 24%"}, {"frequency_cm-1": 162, "symmetry": "Ag", "relative_intensity": null, "raman_active": true, "kinetic_energy": "La 57%, O 39%"}, {"frequency_cm-1": 163, "symmetry": "Bu (⊥ b)", "relative_intensity": 27, "raman_active": false, "kinetic_energy": "La 46%, O 33%, Si 21%"}, {"frequency_cm-1": 176, "symmetry": "Bg", "relative_intensity": null, "raman_active": true, "kinetic_energy": "O 65%, La 33%"}, {"frequency_cm-1": 183, "symmetry": "Bu (⊥ b)", "relative_intensity": 16, "raman_active": false, "kinetic_energy": "La 78%"}, {"frequency_cm-1": 184, "symmetry": "Ag", "relative_intensity": null, "raman_active": true, "kinetic_energy": "O 49%, La 38%"}, {"frequency_cm-1": 188, "symmetry": "Ag", "relative_intensity": null, "raman_active": true, "kinetic_energy": "La 64%, O 28%"}, {"frequency_cm-1": 192, "symmetry": "Bg", "relative_intensity": null, "raman_active": true, "kinetic_energy": "O 87%"}, {"frequency_cm-1": 204, "symmetry": "Bu (⊥ b)", "relative_intensity": 37, "raman_active": false, "kinetic_energy": "O 51%, La 34%"}, {"frequency_cm-1": 211, "symmetry": "Au (∥ b)", "relative_intensity": 0, "raman_active": false, "kinetic_energy": "O 72%"}, {"frequency_cm-1": 219, "symmetry": "Bg", "relative_intensity": null, "raman_active": true, "kinetic_energy": "O 77%, Si 22%"}, {"frequency_cm-1": 241, "symmetry": "Bu (⊥ b)", "relative_intensity": 13, "raman_active": false, "kinetic_energy": "O 60%, Si 30%"}, {"frequency_cm-1": 243, "symmetry": "Au (∥ b)", "relative_intensity": 0, "raman_active": false, "kinetic_energy": "O 84%"}, {"frequency_cm-1": 260, "symmetry": "Bg", "relative_intensity": null, "raman_active": true, "kinetic_energy": "O 70%, Si 25%"}, {"frequency_cm-1": 261, "symmetry": "Au (∥ b)", "relative_intensity": 59, "raman_active": false, "kinetic_energy": "O 62%, Si 30%"}, {"frequency_cm-1": 274, "symmetry": "Au (∥ b)", "relative_intensity": 1, "raman_active": false, "kinetic_energy": "O 95%"}, {"frequency_cm-1": 274, "symmetry": "Bu (⊥ b)", "relative_intensity": 10, "raman_active": false, "kinetic_energy": "O 77%, Si 21%"}, {"frequency_cm-1": 285, "symmetry": "Bg", "relative_intensity": null, "raman_active": true, "kinetic_energy": "Si 51%, O 48%"}, {"frequency_cm-1": 288, "symmetry": "Ag", "relative_intensity": null, "raman_active": true, "kinetic_energy": "O 74%, Si 22%"}, {"frequency_cm-1": 314, "symmetry": "Bg", "relative_intensity": null, "raman_active": true, "kinetic_energy": "O 91%"}, {"frequency_cm-1": 334, "symmetry": "Bg", "relative_intensity": null, "raman_active": true, "kinetic_energy": "O 80%, Si 20%"}, {"frequency_cm-1": 342, "symmetry": "Bu (⊥ b)", "relative_intensity": 4, "raman_active": false, "kinetic_energy": "O 74%, Si 25%"}, {"frequency_cm-1": 342, "symmetry": "Au (∥ b)", "relative_intensity": 16, "raman_active": false, "kinetic_energy": "O 76%, Si 24%"}, {"frequency_cm-1": 343, "symmetry": "Ag", "relative_intensity": null, "raman_active": true, "kinetic_energy": "O 74%, Si 24%"}, {"frequency_cm-1": 365, "symmetry": "Bu (⊥ b)", "relative_intensity": 14, "raman_active": false, "kinetic_energy": "O 66%, Si 31%"}, {"frequency_cm-1": 366, "symmetry": "Bg", "relative_intensity": null, "raman_active": true, "kinetic_energy": "O 78%, Si 19%"}, {"frequency_cm-1": 368, "symmetry": "Au (∥ b)", "relative_intensity": 1, "raman_active": false, "kinetic_energy": "O 82%, Si 18%"}, {"frequency_cm-1": 391, "symmetry": "Bu (⊥ b)", "relative_intensity": 33, "raman_active": false, "kinetic_energy": "O 87%"}, {"frequency_cm-1": 395, "symmetry": "Bg", "relative_intensity": null, "raman_active": true, "kinetic_energy": "O 79%, Si 21%"}, {"frequency_cm-1": 407, "symmetry": "Bu (⊥ b)", "relative_intensity": 19, "raman_active": false, "kinetic_energy": "O 96%"}, {"frequency_cm-1": 409, "symmetry": "Au (∥ b)", "relative_intensity": 0, "raman_active": false, "kinetic_energy": "O 99%"}, {"frequency_cm-1": 410, "symmetry": "Ag", "relative_intensity": null, "raman_active": true, "kinetic_energy": "O 76%, Si 23%"}, {"frequency_cm-1": 418, "symmetry": "Bg", "relative_intensity": null, "raman_active": true, "kinetic_energy": "Si 55%, O 45%"}, {"frequency_cm-1": 426, "symmetry": "Ag", "relative_intensity": null, "raman_active": true, "kinetic_energy": "O 84%, Si 15%"}, {"frequency_cm-1": 441, "symmetry": "Ag", "relative_intensity": null, "raman_active": true, "kinetic_energy": "O 69%, Si 30%"}, {"frequency_cm-1": 477, "symmetry": "Ag", "relative_intensity": null, "raman_active": true, "kinetic_energy": "O 74%, Si 26%"}, {"frequency_cm-1": 485, "symmetry": "Bu (⊥ b)", "relative_intensity": 61, "raman_active": false, "kinetic_energy": "O 63%, Si 36%"}, {"frequency_cm-1": 494, "symmetry": "Au (∥ b)", "relative_intensity": 9, "raman_active": false, "kinetic_energy": "O 82%, Si 18%", "motion": "stretches Si–O"}, {"frequency_cm-1": 500, "symmetry": "Bu (⊥ b)", "relative_intensity": 61, "raman_active": false, "kinetic_energy": "O 65%, Si 35%"}, {"frequency_cm-1": 506, "symmetry": "Bg", "relative_intensity": null, "raman_active": true, "kinetic_energy": "O 77%, Si 23%", "motion": "stretches Si–O"}, {"frequency_cm-1": 513, "symmetry": "Ag", "relative_intensity": null, "raman_active": true, "kinetic_energy": "O 68%, Si 32%"}, {"frequency_cm-1": 530, "symmetry": "Ag", "relative_intensity": null, "raman_active": true, "kinetic_energy": "O 56%, Si 43%"}, {"frequency_cm-1": 540, "symmetry": "Bu (⊥ b)", "relative_intensity": 27, "raman_active": false, "kinetic_energy": "O 68%, Si 31%"}, {"frequency_cm-1": 556, "symmetry": "Ag", "relative_intensity": null, "raman_active": true, "kinetic_energy": "O 84%, Si 16%"}, {"frequency_cm-1": 557, "symmetry": "Bu (⊥ b)", "relative_intensity": 39, "raman_active": false, "kinetic_energy": "O 77%, Si 22%"}, {"frequency_cm-1": 572, "symmetry": "Au (∥ b)", "relative_intensity": 84, "raman_active": false, "kinetic_energy": "O 71%, Si 29%", "motion": "stretches Si–O"}, {"frequency_cm-1": 575, "symmetry": "Au (∥ b)", "relative_intensity": 1, "raman_active": false, "kinetic_energy": "O 74%, Si 26%", "motion": "stretches Si–O"}, {"frequency_cm-1": 587, "symmetry": "Bg", "relative_intensity": null, "raman_active": true, "kinetic_energy": "O 84%, Si 16%", "motion": "stretches Si–O"}, {"frequency_cm-1": 608, "symmetry": "Bu (⊥ b)", "relative_intensity": 5, "raman_active": false, "kinetic_energy": "O 93%"}, {"frequency_cm-1": 628, "symmetry": "Ag", "relative_intensity": null, "raman_active": true, "kinetic_energy": "O 62%, Si 37%"}, {"frequency_cm-1": 646, "symmetry": "Bu (⊥ b)", "relative_intensity": 39, "raman_active": false, "kinetic_energy": "O 61%, Si 39%", "motion": "stretches Si–O"}, {"frequency_cm-1": 649, "symmetry": "Bg", "relative_intensity": null, "raman_active": true, "kinetic_energy": "O 91%", "motion": "stretches Si–O"}, {"frequency_cm-1": 653, "symmetry": "Bu (⊥ b)", "relative_intensity": 73, "raman_active": false, "kinetic_energy": "O 68%, Si 32%", "motion": "stretches Si–O"}, {"frequency_cm-1": 656, "symmetry": "Ag", "relative_intensity": null, "raman_active": true, "kinetic_energy": "Si 55%, O 44%", "motion": "stretches Si–O"}, {"frequency_cm-1": 669, "symmetry": "Au (∥ b)", "relative_intensity": 56, "raman_active": false, "kinetic_energy": "O 84%, Si 16%", "motion": "stretches Si–O"}, {"frequency_cm-1": 673, "symmetry": "Bg", "relative_intensity": null, "raman_active": true, "kinetic_energy": "Si 58%, O 42%", "motion": "stretches Si–O"}, {"frequency_cm-1": 719, "symmetry": "Bu (⊥ b)", "relative_intensity": 79, "raman_active": false, "kinetic_energy": "O 66%, Si 34%", "motion": "stretches Si–O"}, {"frequency_cm-1": 746, "symmetry": "Ag", "relative_intensity": null, "raman_active": true, "kinetic_energy": "O 92%", "motion": "stretches Si–O"}, {"frequency_cm-1": 753, "symmetry": "Au (∥ b)", "relative_intensity": 100, "raman_active": false, "kinetic_energy": "Si 50%, O 50%", "motion": "stretches Si–O"}, {"frequency_cm-1": 757, "symmetry": "Bu (⊥ b)", "relative_intensity": 51, "raman_active": false, "kinetic_energy": "O 55%, Si 45%", "motion": "stretches Si–O"}, {"frequency_cm-1": 761, "symmetry": "Bg", "relative_intensity": null, "raman_active": true, "kinetic_energy": "O 74%, Si 26%", "motion": "stretches Si–O"}, {"frequency_cm-1": 778, "symmetry": "Ag", "relative_intensity": null, "raman_active": true, "kinetic_energy": "O 95%", "motion": "stretches Si–O"}, {"frequency_cm-1": 830, "symmetry": "Bu (⊥ b)", "relative_intensity": 23, "raman_active": false, "kinetic_energy": "O 80%, Si 20%", "motion": "stretches Si–O"}, {"frequency_cm-1": 846, "symmetry": "Ag", "relative_intensity": null, "raman_active": true, "kinetic_energy": "O 65%, Si 35%", "motion": "stretches Si–O"}, {"frequency_cm-1": 860, "symmetry": "Ag", "relative_intensity": null, "raman_active": true, "kinetic_energy": "O 81%, Si 19%", "motion": "stretches Si–O"}, {"frequency_cm-1": 900, "symmetry": "Bg", "relative_intensity": null, "raman_active": true, "kinetic_energy": "O 68%, Si 32%", "motion": "stretches Si–O"}, {"frequency_cm-1": 910, "symmetry": "Bu (⊥ b)", "relative_intensity": 42, "raman_active": false, "kinetic_energy": "O 90%", "motion": "stretches Si–O"}, {"frequency_cm-1": 918, "symmetry": "Au (∥ b)", "relative_intensity": 47, "raman_active": false, "kinetic_energy": "O 72%, Si 28%", "motion": "stretches Si–O"}, {"frequency_cm-1": 925, "symmetry": "Ag", "relative_intensity": null, "raman_active": true, "kinetic_energy": "O 98%", "motion": "stretches Si–O"}, {"frequency_cm-1": 980, "symmetry": "Bu (⊥ b)", "relative_intensity": 32, "raman_active": false, "kinetic_energy": "O 65%, Si 35%", "motion": "stretches Si–O"}, {"frequency_cm-1": 993, "symmetry": "Ag", "relative_intensity": null, "raman_active": true, "kinetic_energy": "O 61%, Si 39%", "motion": "stretches Si–O"}, {"frequency_cm-1": 1024, "symmetry": "Ag", "relative_intensity": null, "raman_active": true, "kinetic_energy": "O 59%, Si 41%", "motion": "stretches Si–O"}, {"frequency_cm-1": 1040, "symmetry": "Bu (⊥ b)", "relative_intensity": 87, "raman_active": false, "kinetic_energy": "O 60%, Si 40%", "motion": "stretches Si–O"}]}, "ground_state": {"method": "r²SCAN", "program": "dft", "energy_above_hull_meV_per_atom": 72, "magnetic_order": "none"}, "notes_on_the_results": {"notes": ["The second strongest line, at 1040 cm⁻¹, is 87% as strong as the strongest, so a small error could make them change places.", "The Born charges, as means over directions and each element's atoms, are 4.20 for La, 3.62 for Si and −2.14 for O. A line's dipole needn't follow from the mean Born charges, since their principal values run from −3.12 to −1.47 for O.", "The polar mode at 34 cm⁻¹ is so soft that a small error in the forces would move it far.", "The remaining notes are on the crystal's structure and ground state.", "Another structure of this formula, one from the Materials Project in space group P6_3/m, lies 29 meV per atom below the crystal."]}, "run_times": {"this_property": ["r²SCAN DFPT Γ-point phonons, permittivity and Born charges with their ground state (28 atoms, 36 k-points, further k-points of its own for the field's response): 58 s on 16 vCPUs (AMD EPYC)."]}}